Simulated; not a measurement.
{"fragment": "AlCl3", "formula": "AlCl3", "covered_by": "dmap*, 4 in the cell, or 2.2 a nm²", "abbreviations": {"dmap": "1-dimethylamino-2-propoxide, C5H12NO"}, "face": "θ-CuAl₂(001)", "about": "Part of a network of reactions for the thermal atomic layer deposition of CuAl2 on itself. The slab was cut from the crystal at rev-vdW-DF2's lattice (a = 6.044, c = 4.870 Å), and is 7.1 Å thick, with its lowest 55% of atoms held and Al outermost. In rev-vdW-DF2 it had the lowest surface energy of 29 endings of 9 low-index faces that aren't polar, each in its smallest cell, at chemical potentials midway between those of the film's equilibria with its two neighbouring solids. In rev-vdW-DF2's tests of this slab with Cl, CO and an adatom, a finer k-mesh than the energies' moved an energy of adsorption by up to 0.07 eV (5.8%), a wider cell (where the site was the same) by 0.02 eV (1.8%), and more held layers by 0.10 eV (8.0%), where the percentages are of those energies' mean size. The film is taken to be this form of the crystal, though it may grow in another, or be amorphous.", "method": "Plane-wave PAW DFT in our DFT code. rev-vdW-DF2 made the structures and vibrations, from starts that learned potentials proposed, and r²SCAN+rVV10, optB88-vdW and RPBE are single points on those structures. optB88-vdW is close kin to rev-vdW-DF2, so their agreement shows little. RPBE has no dispersion, so it binds large fragments too weakly, to the slab and to each other. A star marks what is adsorbed. Energies are electronic, with no zero-point energy unless they say so. PET-MAD ran with D3 dispersion. The slab is Al80Cu30, with its lowest 60 atoms held, in a cell of 1.83 nm² by 27.5 Å, with a dipole correction. Its k-mesh is 2×2 shifted for structures and 3×3 for energies, which are extrapolated from a Gaussian smearing of 0.2 eV. Each energy had a search for lower electronic states. rev-vdW-DF2's also tested for a magnet, and the other methods have spin only where it found one. In a bond or a structure the slab's atoms are marked (s) and the layer's (l), and z is from the slab's highest atom under the layer alone. Atoms count as bonded within 1.22 times the sum of their covalent radii plus 0.1 Å, and hollows of different stacking aren't told apart. Wavenumbers are with the slab held still, so by the reduced mass the stretch of a bond to one of its atoms is too low, by up to about half where that atom is much the lighter. The layer is held still too, so the stretch of a heavy atom's bond to one of its light atoms can be several times too low. The layer's copies are spectators, and whatever the equation names is added to them. Every structure has that same count, which stay whole on the slab but are arranged anew, and its energy is taken against the layer alone, as its own search arranged it, which needn't be the lowest way. What is added can squeeze the spectators into the rest of a small cell, which can cost more than on a wide face at this coverage. Only a metal atom that is added, bare or in a complex, may bond to spectators, and not if one of its ligands is their like. Any other bond to one counts as another species, and so as another step. Whether such a layer would form, or last at a process's temperature, isn't tested here.", "the_layer_alone_in_rev-vdW-DF2": {"copies_by_their_bonds": {"N to 1 Al; O to 2 Al": 2, "O to 2 Al": 1, "N to 1 Al; O to 1 Al": 1}, "it_rebuilds_the_face": "It moves atoms of the slab by up to about 0.8 Å."}, "known_errors": ["Against 9 binding energies of H, O and small molecules on Ru, Rh and Ir, derived from measurements, the mean absolute error was 0.33 eV (29% of the mean size) in rev-vdW-DF2, 0.49 (43%) in r²SCAN+rVV10, 0.33 (29%) in optB88-vdW and 0.29 (25%) in RPBE. In rev-vdW-DF2, all of them were too strong. RPBE's error is mostly that of NH₃ and two alkanes, which it binds too weakly or not at all. In rev-vdW-DF2, 7 differences between them of over 0.2 eV (0.61 on average) were 25% off, and 100% had the right sign. So rev-vdW-DF2 missed our pass mark (0.2 eV and 25%, with differences under 50% off and 85% right in sign). Trends between faces are barely tested. No measured case had a halogen, a precursor or a large ligand, or was on Mo or a compound.", "In all 26 whole reactions that were checked against tabulated enthalpies (of metal halides, carbonyls and RuO₄), all four methods put the way from the gaseous precursor to the film too far uphill, by a mean 1.6 to 1.9 eV a molecule (47% to 57% of the mean size). Their spread doesn't show this error, and how it's shared among the steps is unknown.", "That check is of clean faces. Among spectators only two values were checked, water's binding among O on Ru and CO's barrier to burning among O on Rh (with 0.44 of a layer, against the measured 0.5), and the mean absolute error was 0.18 eV (20% of the mean size) in rev-vdW-DF2, 0.33 (37%) in r²SCAN+rVV10, 0.18 (21%) in optB88-vdW and 0.27 (30%) in RPBE. These are too few for a pass.", "A lower arrangement may exist. A fragment that is no step's reactant has seldom had such a start.", "Of 161 random states and tops on covered faces, a search twice as long from another seed found one lower by over 0.1 eV for 29 (18%), by 1.12 eV at most, and only a higher one for 25. It found one for 1 of the 2 that had none.", "In 14 random cases with no spin in the narrower cells, VASP's r²SCAN+rVV10 gave the saddles' heights over their two ends within 0.008 eV of this program's on average (1.0% of their mean size), and 0.04 eV at worst."], "search": "The learned potential PET-MAD relaxed 112 starts, and then 96 changes to the lowest. The starts brought the free molecule down onto the layer or into a hole in it, or took its poses from the clean face, so a lower form may lie behind a barrier. Some were set aside, as one of the slab's atoms left its site (1 start); it broke up (1 start). Another learned potential relaxed the lowest again. DFT relaxed 4 of the proposed structures.", "reaction": "AlCl3(g) → AlCl3*", "its_energy_eV": {"covered": {"rev-vdW-DF2": -2.0, "r²SCAN+rVV10": -2.21, "optB88-vdW": -2.18, "RPBE": -0.34, "range": "1.87 eV, 111% of their mean size (0.21 eV without RPBE)", "signs": "agree"}, "clean": {"rev-vdW-DF2": -1.83, "r²SCAN+rVV10": -1.8, "optB88-vdW": -1.92, "RPBE": -1.13}}, "rise_from_the_clean_face_eV": {"rev-vdW-DF2": -0.17, "r²SCAN+rVV10": -0.4, "optB88-vdW": -0.26, "RPBE": 0.79, "range": "1.19 eV, 294% of their mean size (0.23 eV without RPBE)", "signs": "differ, but only by RPBE's"}, "entrance": "PET-MAD pressed the molecule through the layer onto the slab and lifted it off in several ways, and DFT relaxed only the highest point of the lowest one or two, with the height of its centre held and springs that keep its bonds from stretching far, which can raise it. A point whose layer then moved by over 0.8 Å is passed over, so the easiest way in may be lower. It lay 2.4 Å from the slab, and at -0.27 eV against the free molecule in rev-vdW-DF2. So no clear barrier over the gas was seen, but the potential may hide one further in. In rev-vdW-DF2 it takes 0.9 eV/Å to hold it there, so it's on a steep slope, and the top lies elsewhere. The layer moved by up to 0.8 Å in that relaxation, so a point further in may lie higher.", "in_rev-vdW-DF2": {"bonded": "Al to 1 Al; Cl to 1 Al", "bonded_on_the_clean_face": "Al to 1 Al; Cl to 1 Al (×2)", "bonds_to_the_slab_Å": {"Al1–Al(s)": [2.57], "Cl4–Al(s)": [2.53]}, "own_bonds_Å": {"Al1–Cl2": 2.21, "Al1–Cl3": 2.22, "Al1–Cl4": 2.31}, "bader_charge_e": "not given, as its basins were doubtful", "work_function_eV": {"the_layer_alone": 2.15, "with_it": 2.81}, "wavenumbers_cm-1": "53 55 82 91 95 121 136 159 209 325 396 409", "to_the_nearest_spectators_Å": ["Al1–H(l) 2.55", "Cl4–H(l) 2.62", "Cl2–H(l) 2.76"], "structure_Å": "Al1 0.00 0.00 2.37; Cl2 -0.85 -1.49 3.77; Cl3 1.56 1.04 3.56; Cl4 -1.60 1.66 2.27; Al(s) 0.42 -0.46 -0.12; Al(s) -1.74 1.94 -0.24; H(l) 2.26 -1.16 2.18; H(l) -0.96 4.19 2.04; H(l) -3.10 -1.27 2.19"}, "notes": ["Some of the clean face's values are from a cell of another width."], "notes_on_the_results": {"doubts": ["AlCl3*, with the layer, moves an atom of the slab by about 0.79 Å, so it doesn't simply lie on the face as that was cut."]}, "run_times": ["a search for a fragment's layers with the learned potential PET-MAD (300 atoms): 11,188 s on 16 vCPUs (AMD EPYC).", "anneals by molecular dynamics, and relaxations with a learned potential, and not DFT (186 atoms): 157 s on one shared H100.", "relaxations with a learned potential, and not DFT, 2 runs (186 to 190 atoms): 2 s each on one shared H100.", "rev-vdW-DF2 relaxation of a slab in our DFT code, 9 runs (186 to 190 atoms): 207 to 825 s each on 16 vCPUs (AMD EPYC, Intel Xeon).", "rev-vdW-DF2 single point on a slab in our DFT code, with a search for lower electronic states, 5 runs (186 to 190 atoms): 49 to 505 s each on 16 vCPUs (AMD EPYC, Intel Xeon).", "a search for a fragment's poses with the learned potential PET-MAD (114 atoms): 880 s on 16 vCPUs (Intel Xeon).", "a search for a fragment's poses among spectators with the learned potential PET-MAD (190 atoms): 4,346 s on 16 vCPUs (AMD EPYC).", "r²SCAN+rVV10 single point on a slab in our DFT code, with a search for lower electronic states, 4 runs (186 to 190 atoms): 252 to 356 s each on 16 vCPUs (AMD EPYC).", "optB88-vdW single point on a slab in our DFT code, with a search for lower electronic states, 4 runs (186 to 190 atoms): 84 to 233 s each on 16 vCPUs (AMD EPYC, Intel Xeon).", "RPBE single point on a slab in our DFT code, with a search for lower electronic states, 4 runs (186 to 190 atoms): 84 to 150 s each on 16 vCPUs (AMD EPYC, Intel Xeon).", "rev-vdW-DF2 force constants of an adsorbate by finite differences in our DFT code (190 atoms): 1,082 s on 16 vCPUs (Intel Xeon).", "rev-vdW-DF2 relaxation with a molecule's height held in our DFT code, with the learned potential PET-MAD choosing the steps, 2 runs (190 atoms): 190 to 332 s each on 16 vCPUs (AMD EPYC).", "a run of our DFT code that needed more memory, 2 runs (186 to 190 atoms): 304 to 391 s each on 16 vCPUs (Intel Xeon).", "rev-vdW-DF2 single point on a slab in our DFT code, with a search for lower electronic states, 2 runs (186 to 190 atoms): 187 to 520 s each on 32 vCPUs (AMD EPYC, Intel Xeon)."]}